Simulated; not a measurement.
{"formula": "PrMnO3", "space_group": "Pnma", "property": "relaxed structure and formation energy", "method": {"name": "r²SCAN+U (U = 1.7 eV on Mn)", "program": "our DFT code", "known_error": "On oxides and halides with a U in our tests, it missed measured formation enthalpies by 0.03 eV per atom and volumes by 1% on average. Its competing phases and elements may have used any of our builds. Put on one zero, their energies agreed within 0.13 meV per atom in nine of ten, but about one magnetic run in fifty ended in another state."}, "notes": ["A learned potential took the relaxation's first steps, and DFT finished it. No distortion of lower symmetry was looked for, except any that an order of spins or orbitals brings, so the crystal may be unstable against one.", "The hull is built from a list of measured and predicted phases of these elements, in the same method. Most of those were relaxed by a learned potential and then loosely by DFT, which in a few left the potential's cell as it was.", "The energies of the metals with a U, and of O₂, F₂ and Cl₂, each have a shift that is fitted to measured formation enthalpies.", "A label such as O1 counts that element's sites, in the structure's order.", "The formation energy is relative to double hcp Pr, Mn's fitted energy and O₂'s fitted energy.", "Pr is calculated as trivalent, with its 4f electrons held in the core, so their moment and levels are left out. Its PAW file is pslibrary's, regenerated with an added f projector that was set by agreement with VASP.", "Holding 4f in the core leaves false steps in formation energy from one lanthanide to the next. In our tests against measurement, and relative to La₂O₃, the sesquioxides in plain r²SCAN are bound too weakly by 0.4 eV for each Pr, 0.25 for Nd and 0.1 for Sm, and too strongly by up to 0.1 for Tb to Er and 0.2 for Tm. Gd's and Lu's, with 4f in the valence, are 0.15 and 0.2 too weak on that scale. The steps are smaller in alloys. The energy above the hull mostly cancels these steps. A frozen 4f shell overstates the lanthanides' contraction.", "r²SCAN+U can choose the wrong magnetic order, or give one to a crystal that really has none."], "caution": "Some of these results are doubtful; see the notes after them.", "structure": {"cell": {"a": 5.818, "b": 7.658, "c": 5.483}, "sites": [["Pr", "4c", 0.0642, 0.25, 0.4872], ["Mn", "4a", 0, 0, 0], ["O", "4c", 0.4807, 0.25, 0.5845], ["O", "8d", 0.1887, 0.5432, 0.7189]], "relaxed_in": "r²SCAN+U (U = 1.7 eV on Mn)", "before_relaxation": {"source": "a measured one from the Crystallography Open Database", "space_group": "Pnma", "cell": {"a": 5.813, "b": 7.586, "c": 5.449}, "sites": [["Pr", "4c", 0.0639, 0.25, 0.491], ["Mn", "4a", 0, 0, 0], ["O", "4c", 0.482, 0.25, 0.5834], ["O", "8d", 0.1826, 0.543, 0.7151]]}}, "values": {"formation_energy_eV_per_atom": -2.945, "energy_above_hull_meV_per_atom": 0, "band_gap_eV": 0.0, "states_at_fermi_level_per_eV_per_atom": 0.03, "unenhanced_sommerfeld_coefficient_mJ_per_K2_per_mol_of_atoms": 0.08, "density_g_per_cm3": 6.63, "volume_Å3_per_atom": 12.21, "magnetic_order_without_4f_moments": "ferromagnetic", "kind_of_order_is_decided_in_this_method": false, "net_moment_without_4f_moments_μB_per_formula_unit": 4.0, "dimensions_of_bonding": 3, "is_polar": false, "nearest_neighbours_Å": {"Mn–O": 1.92, "Pr–O": 2.4}, "neighbours": {"Pr": "8 O at 2.40 to 2.68 Å [1 more O at 3.17 Å]", "Mn": "6 O (2 at 1.92, 2 at 1.97 and 2 at 2.20 Å) [MnO₆ octahedron, uneven bonds]", "O1": "2 Mn at 1.97 Å (152° apart) and 2 Pr at 2.40 and 2.48 Å", "O2": "2 Mn at 1.92 and 2.20 Å (152° apart) and 3 Pr (1 at 2.44, 1 at 2.60 and 1 at 2.68 Å)"}, "shortest_distances_of_other_pairs_Å": {"Pr–Mn": 3.18, "Mn–Mn": 3.83, "Pr–Pr": 3.9}, "lowest_mixture_of_other_formulas": [{"formula": "Pr8Mn7O24", "space_group": "P-1", "share_of_atoms": 0.78, "formation_energy_eV_per_atom": -2.931, "structure_is_by_analogy": true}, {"formula": "MnO", "space_group": "Fm-3m", "share_of_atoms": 0.12, "formation_energy_eV_per_atom": -1.97, "structure_is_from": "the Materials Project"}, {"formula": "Pr2O3", "space_group": "Ia-3", "share_of_atoms": 0.1, "formation_energy_eV_per_atom": -3.637, "structure_is_from": "the Materials Project"}], "energy_above_that_mixture_meV_per_atom": -58}, "measured": ["Measured at an unlisted temperature: a = 5.813 Å, b = 7.586 Å and c = 5.449 Å (Journal of the Chemical Society. Dalton Transactions, page 4422, 2002; COD 7036573). The relaxed volume is 1.7% larger. In the measured cell, the relaxed fractional coordinates put every atom within 0.05 Å of its measured place.", "The measured magnetic order of its Mn atoms is antiferromagnetic, in an A-type pattern, at low temperature (quoted by Mansouri et al., Scientific Reports, 2017).", "The measured Néel temperature of its Mn atoms is 99 K, by ac magnetic susceptibility, on a single crystal (Hemberger et al., Physical Review B, 2004).", "The measured bulk modulus is 139 GPa, at room temperature, by x-ray diffraction under pressure, on a powder (Mota et al., arXiv:1402.6987, 2014).", "The measured slope of the bulk modulus with pressure is 4.5, at room temperature, by x-ray diffraction under pressure, on a powder (Mota et al., arXiv:1402.6987, 2014).", "A real order can be non-collinear, or repeat over a longer distance than any of the few arrangements that are calculated.", "Measured: band gap 1.0 eV (perovskite, 30 K, pump-probe reflectance action spectrum).", "Measured: volume 12.01 Å³/atom (diffraction).", "Measured: volume 12.15 Å³/atom (diffraction)."], "notes_on_the_results": {"notes": ["The states at the Fermi level are averaged over about 0.1 eV. Its bands overlap so little that this average may be what gives it most of them, so they and the Sommerfeld coefficient are only rough.", "Through its 8 O, Pr shares faces with 2 Mn, edges with 4 Pr and 4 Mn, and corners with 6 Pr and 2 Mn. Through its 6 O, Mn shares faces with 2 Pr, edges with 4 Pr, and corners with 2 Pr and 6 Mn (Mn–O–Mn 152°).", "Another structure of this formula, one built by analogy in space group C2/c, lies 9 meV per atom above the crystal.", "The magnetic order is undecided, since the lowest states are too close to rank with confidence.", "The gap depends on the order: in r²SCAN+U and on the same k-points, another state, with opposed spins and no net moment, has a gap of 0.74 eV.", "Occupations of the d shells' natural orbitals, out of 1 for each spin, with U = 1.7 eV on Mn: Mn, majority 1.00 × 2, 0.99, 0.95, 0.52 and minority 0.23, 0.14, 0.09, 0.08, 0.06.", "The electrons with a U may settle in several states, and this is the lowest that a search found in this cell.", "Any gap is under 0.05 eV, as the valence and conduction bands touch or nearly do.", "The crystal comes out as a metal with its U, which suits insulators: a U favours moments, and an order of charges or orbitals that would open a gap can be missed."]}, "run_times": {"relaxation_and_ground_state": ["Our DFT code, r²SCAN+U single point, 4 runs (20 atoms, spin-polarised): from 15 s (24 k-points, light settings) to 17 s (36 k-points) on 4 vCPUs (AMD EPYC), summing to 63 s.", "Our DFT code, r²SCAN+U single point, 27 runs (spin-polarised): from 10 s (20 atoms, 150 k-points, light settings) to 2.4 min (40 atoms, 196 k-points) on 16 vCPUs (AMD EPYC), summing to 16 min.", "Our DFT code, r²SCAN+U search for the lowest filling of the orbitals, 2 runs (20 atoms, spin-polarised, light settings): 13 s (12 k-points) and 17 s (18 k-points) on 4 vCPUs (AMD EPYC).", "Our DFT code, r²SCAN+U relaxation, 5 runs (spin-polarised): from 18 s (20 atoms, 160 k-points, 2 steps) to 4.2 min (40 atoms, 196 k-points, 7 steps) on 16 vCPUs (AMD EPYC), summing to 5.7 min.", "Our DFT code, r²SCAN+U single point with band energies, 2 runs (20 atoms, 392 k-points, spin-polarised): 23 s (bands at 11 k-points) and 50 s (bands at 181 k-points) on 16 vCPUs (AMD EPYC).", "Together these used 6.2 vCPU-hours."]}}